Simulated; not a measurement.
{"formula": "NH4B5O6(OH)4·2H2O", "space_group": "Aea2", "property": "relaxed structure and formation energy", "method": {"name": "r²SCAN+rVV10", "program": "dft", "known_error": "On molecular and organic crystals with hydrogen in our tests, none with a Hubbard U, it put 14 formation energies 0.1 eV per atom below their measured enthalpies, and made volumes 5% too small, on average. Its competing phases and elements may have used any of our builds. Put on one zero, their energies agreed within 0.13 meV per atom in nine of ten, but about one magnetic run in fifty ended in another state."}, "notes": ["The hull is built from a list of measured and predicted phases of these elements, in the same method. Most of those were relaxed by a learned potential and then loosely by DFT, which in a few left the potential's cell as it was.", "The formation energy leaves out zero-point energy, which matters with so much hydrogen, and in our tests those of compounds rich in N–H bonds lay 0.06 to 0.19 eV per atom below their measured enthalpies.", "The cohesive energy is relative to free atoms, and not to free molecules.", "A label such as H1 counts that element's sites, in the structure's order.", "Our list of phases has no other structure of this formula, so none was compared.", "In a crystal of molecules, the gap in r²SCAN+rVV10 was typically 35 to 45% narrower than by G₀W₀ in our tests."], "values": {"formation_energy_eV_per_atom": -1.641, "energy_above_hull_meV_per_atom": 4, "cohesive_energy_eV_per_atom": 4.93, "band_gap_eV": 6.2, "gap_is_direct": true, "least_direct_gap_eV": 6.2, "density_g_per_cm3": 1.65, "volume_Å3_per_atom": 9.15, "magnetic_order": "none", "dimensions_of_bonding": 0, "is_polar": true, "nearest_neighbours_Å": {"H–O": 0.98, "N–H": 1.02, "B–O": 1.36}, "neighbours": {"N": "4 H (2 at 1.02 and 2 at 1.03 Å)", "H1 and H2": "1 O at 0.98 Å, facing 1 O at 1.81 Å (O–H···O 173 to 175°)", "H3 and H4": "1 N at 1.02 to 1.03 Å, facing 1 O at 1.93 to 1.94 Å (N–H···O 159°)", "H5 and H6": "1 O at 0.98 to 1.00 Å, facing 1 O at 1.65 to 1.67 Å (O–H···O 158 to 177°)", "B1": "4 O (2 at 1.47 and 2 at 1.48 Å)", "B2 and B3": "3 O at 1.36 to 1.38 Å", "O1": "2 H at 0.98 Å (107° apart)", "O2, O3 and O6": "2 B at 1.36 to 1.48 Å (119 to 123° apart)", "O4 and O5": "1 H at 0.98 to 1.00 Å and 1 B at 1.36 Å"}, "lowest_mixture_of_other_formulas": [{"formula": "H3BO3", "space_group": "P3_2", "share_of_atoms": 0.467, "formation_energy_eV_per_atom": -1.633, "structure_is_from": "the Materials Project"}, {"formula": "NH4B3O5", "space_group": "C2/c", "share_of_atoms": 0.433, "formation_energy_eV_per_atom": -1.793, "structure_is_from": "the Materials Project"}, {"formula": "H2O", "space_group": "R-3", "share_of_atoms": 0.1, "formation_energy_eV_per_atom": -1.067, "structure_is_from": "the Materials Project"}], "energy_above_that_mixture_meV_per_atom": 4}, "measured": ["Measured at 93 K: a = 11.304 Å, b = 11.020 Å and c = 9.152 Å (Fortman et al., Organometallics, 2011; COD 4065373). The relaxed volume is 3.7% smaller. In the measured cell, the relaxed fractional coordinates put every atom within 0.21 Å of its measured place.", "Measured: density 1.567 g/cm³.", "Measured: density 1.58 g/cm³ (orthorhombic).", "Measured: volume 9.50 Å³/atom (93 K, diffraction)."], "structure": {"cell": {"a": 11.253, "b": 10.88, "c": 8.966}, "sites": [["N", "4a", 0, 0, -0.0058], ["H", "8b", -0.0004, 0.2378, 0.2716], ["H", "8b", 0.0134, 0.1457, 0.6676], ["H", "8b", 0.0273, 0.4298, 0.4252], ["H", "8b", 0.0694, 0.0301, 0.0585], ["H", "8b", 0.1755, 0.3223, 0.2345], ["H", "8b", 0.2463, 0.1741, 0.6601], ["B", "4a", 0, 0, 0.4158], ["B", "8b", 0.1825, 0.3992, 0.8188], ["B", "8b", 0.2025, 0.0472, 0.5117], ["O", "8b", 0.0296, 0.3211, 0.2539], ["O", "8b", 0.0623, 0.4105, 0.8204], ["O", "8b", 0.0834, 0.0674, 0.5128], ["O", "8b", 0.2204, 0.1034, 0.1067], ["O", "8b", 0.2364, 0.3181, 0.7245], ["O", "8b", 0.2461, 0.4662, 0.4131]], "relaxed_in": "r²SCAN+rVV10", "before_relaxation": {"source": "a measured one from the Crystallography Open Database", "space_group": "Aea2", "cell": {"a": 11.304, "b": 11.02, "c": 9.152}, "sites": [["N", "4a", 0, 0, 0], ["H", "8b", 0.0035, 0.2448, 0.2732], ["H", "8b", 0.0084, 0.1488, 0.6668], ["H", "8b", 0.0316, 0.4433, 0.4362], ["H", "8b", 0.059, 0.044, 0.0512], ["H", "8b", 0.1813, 0.3227, 0.2382], ["H", "8b", 0.2411, 0.1746, 0.6532], ["B", "4a", 0, 0, 0.4158], ["B", "8b", 0.1829, 0.4023, 0.8209], ["B", "8b", 0.2005, 0.0526, 0.5064], ["O", "8b", 0.0268, 0.3233, 0.2566], ["O", "8b", 0.0637, 0.413, 0.8209], ["O", "8b", 0.082, 0.0683, 0.5095], ["O", "8b", 0.2228, 0.113, 0.0939], ["O", "8b", 0.2369, 0.3217, 0.7308], ["O", "8b", 0.2471, 0.4708, 0.4123]]}}, "notes_on_the_results": {"notes": ["DFT reaches this structure both by itself and after a learned potential has taken the relaxation's first steps. No distortion of lower symmetry was looked for, except any that an order of spins or orbitals brings, so the crystal may be unstable against one.", "Through its 4 O, B1 shares corners with 4 B (B–O–B 123°). Through their 3 O, B2 and B3 each share corners with 2 B (B–O–B 119 to 123°). That count leaves out N.", "The strongest bonds, judged by their lengths, form separate H₄B₅O₁₀, NH₄ and H₂O groups, and the shortest contact between those is H–O at 1.65 Å. Between atoms other than H it is O–O at 2.61 Å.", "The formation energy is relative to N₂ molecules, H₂ molecules, α-rhombohedral B and O₂ molecules.", "The relaxed crystal is itself among the listed phases, one from the Materials Project, and the Materials Project or the COD lists a sample in its space group.", "No moments survive from a start with parallel spins.", "The band gap is direct, at Γ."]}, "run_times": {"relaxation_and_ground_state": ["The learned potential PET-MAD, first guess at the structure, which DFT may not use (60 atoms): 29 s on 4 vCPUs (AMD EPYC).", "r²SCAN+rVV10 single point, 2 runs (60 atoms, 18 k-points, spin-polarised): 13 to 16 s each on 16 vCPUs (AMD EPYC).", "r²SCAN+rVV10 relaxation, 4 runs (60 atoms): from 14 s (18 k-points, 8 steps) to 25 s (96 k-points, 2 steps) on 16 vCPUs (AMD EPYC), summing to 67 s.", "r²SCAN+rVV10 single point with band energies, 2 runs (60 atoms, 18 k-points): 9 s (bands at 4 k-points) and 20 s (bands at 40 k-points) on 16 vCPUs (AMD EPYC).", "Together these used 35 vCPU-minutes."]}}